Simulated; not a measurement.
{"formula": "Cs2KMnF6", "space_group": "Fm-3m", "property": "the elastic constants, and the bulk, shear and Young's moduli", "method": {"name": "small strains, starting from the crystal as relaxed in LAK", "program": "VASP 6.6.1", "run_in": "LAK", "as_run": ["VASP strained the relaxed crystal, in LAK."], "in_general": "The cell is strained slightly along each independent direction, its atoms are relaxed, and the elastic constants are read from the stresses, in the ground state's own method and magnetic order. The moduli are Hill's means for a dense polycrystal at 0 K. They say how a perfect crystal gives at first, and nothing of when it yields or breaks. Our DFT code, VASP or ABINIT gives the forces and stresses, and our own scripts fit the constants to them. Outside our DFT code they also relax the atoms, and they correct VASP's stress for its cutoff."}, "notes": ["VASP strained the relaxed crystal, in LAK."], "caution": "Some of these results are doubtful; see the notes after them.", "structure": {"cell": {"a": 9.012}, "sites": [["Cs", "8c", 0.25, 0.25, 0.25], ["K", "4a", 0, 0, 0], ["Mn", "4b", 0.5, 0.5, 0.5], ["F", "24e", 0.2834, 0, 0]], "relaxed_in": "LAK", "starting_structure": "a calculated one from the Materials Project"}, "values": {"bulk_modulus_in_GPa": null, "shear_modulus_in_GPa": null, "Young's_modulus_in_GPa": null}, "notes_on_the_results": {"notes": ["Stiffness: no reliable result. A strained cell lies 0.3 meV per atom lower than it would if its stress were linear in the strain, so the stresses give no reliable elastic constants. That can happen where a strain lets an open shell's orbitals or spins settle into another state, or where the crystal is near an instability.", "A linear fit to the stresses all the same gives, in GPa, C₁₁ = 35.8, C₁₂ = 51.1, C₄₄ = 16.7 (atoms relaxed under strains of about 1%, averaged over magnetic domains). By those the crystal would be mechanically unstable. These numbers may be far off, and don't count as results."]}, "run_times": {"this_calculation": ["The learned potential PET-OMat, finite-difference Hessian to precondition DFT's relaxation, 5 runs (10 atoms): 9 to 12 s each on 4 vCPUs (AMD EPYC), summing to 51 s.", "VASP, LAK relaxation in a fixed cell for the elastic constants, 5 runs (10 atoms, 5×5×5 k-mesh, spin-polarised): from 4.8 min (2 steps) to 17 min (4 steps) on 16 vCPUs (AMD EPYC), summing to 55 min.", "Together these used 15 vCPU-hours."]}}